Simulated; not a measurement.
{"formula": "KMgH3", "space_group": "Pm-3m", "property": "Seebeck coefficient against doping and temperature", "of": {"carriers": "electrons"}, "method": {"name": "Boltzmann equation at a constant relaxation time, on HSE06's bands with spin–orbit coupling, as our own script fitted them to its levels and r²SCAN's", "program": "The DFT code and BoltzTraP2 26.3.1", "known_error": "In our only tests with gaps over 1 eV in r²SCAN, on three oxides and TiCoSb, whose gaps reach 2.2 eV, it fell short of all 14 measured coefficients, typically by a third."}, "notes": ["BoltzTraP2 interpolated the bands from 99 k-points that symmetry leaves distinct, and misses further points near the edges by about 1 meV.", "Each mass is that of one parabolic band with as many electrons and the same conductivity or Seebeck coefficient.", "While one sign of carrier conducts, the coefficient depends on how the relaxation time changes with energy, and not on its length. The second set of values has scattering in proportion to the density of states, which in doped crystals missed measurements by more, nearly always falling short, and sometimes had the wrong sign.", "The highest power factor is sought among the dopings of 10¹⁷ to 10²¹ per cm³ that give the coefficient the carriers' own sign, and leave the Fermi level within 0.5 eV of the gap.", "Doping only moves the Fermi level in the static crystal's bands, which is crude at 10²¹ per cm³. Phonon drag and polarons are left out, and whether the crystal can be so doped or so heated isn't calculated.", "The remaining notes are on the crystal's structure and ground state.", "The gap in r²SCAN is typically 20 to 30% too narrow, by our tests."], "caution": "Some of these results are doubtful; see the notes after them.", "values": {"net_doping_per_cm3": [1e+18, 1e+19, 1e+20, 1e+21], "seebeck_coefficient_microvolt_per_K": {"300 K": [-359, -174, -50, null], "600 K": [-450, -256, -94, null], "900 K": [-503, -307, -131, null]}, "seebeck_coefficient_with_scattering_by_density_of_states_microvolt_per_K": {"300 K": [-312, -134, -31, null], "600 K": [-402, -211, -63, null], "900 K": [-454, -259, -92, null]}, "conductivity_over_relaxation_time_1e18_per_ohm_m_s": {"300 K": [0.079, 0.78, 7.4, null], "600 K": [0.077, 0.76, 7.3, null], "900 K": [0.075, 0.75, 7.2, null]}, "fermi_level_above_the_conduction_band_bottom_eV": {"300 K": [-0.04, 0.03, 0.21, null], "600 K": [-0.14, -0.01, 0.2, null], "900 K": [-0.26, -0.07, 0.18, null]}, "conductivity_mass_in_electron_masses": {"300 K": [0.36, 0.36, 0.38, null], "600 K": [0.37, 0.37, 0.38, null], "900 K": [0.38, 0.38, 0.39, null]}, "seebeck_mass_in_electron_masses": {"300 K": [0.35, 0.35, 0.36, null], "600 K": [0.36, 0.36, 0.36, null], "900 K": [0.36, 0.36, 0.36, null]}, "highest_power_factor_over_relaxation_time_1e10_W_per_m_K2_s": {"300 K": 2.5, "600 K": 6.9, "900 K": 12}, "doping_at_that_power_factor_per_cm3": {"300 K": 2e+19, "600 K": 5e+19, "900 K": 1e+20}, "seebeck_coefficient_at_that_power_factor_microvolt_per_K": {"300 K": -129, "600 K": -135, "900 K": -134}, "gap_of_these_bands_eV": 3.56}, "structure": {"cell": {"a": 3.992}, "sites": [["K", "1a", 0, 0, 0], ["Mg", "1b", 0.5, 0.5, 0.5], ["H", "3c", 0, 0.5, 0.5]], "relaxed_in": "r²SCAN", "starting_structure": "a measured one from the Crystallography Open Database"}, "ground_state": {"method": "r²SCAN", "program": "dft", "energy_above_hull_meV_per_atom": 0, "magnetic_order": "none"}, "notes_on_the_results": {"notes": ["The bands are r²SCAN's, corrected by a fit to HSE06's own levels at 58 k-points. Near the edges the fit misses a point that is left out of it by about 1 meV, on average.", "The bands have a gap of 3.56 eV, against a gap of 3.20 eV in r²SCAN with spin–orbit coupling.", "Within 0.3 eV of their bottom, the conduction bands have minima at R (one valley). Valleys with a barrier of under 15 meV between them count as one.", "A null Seebeck coefficient at one doping is where the Fermi level would lie over 0.5 eV beyond the gap, which wasn't calculated.", "The remaining notes are on the crystal's structure and ground state.", "Learned potentials relaxed some other structures of this formula and put them higher, and DFT didn't calculate them, so one may still be lower."]}, "run_times": {"this_property": ["r²SCAN+SOC single point with band energies, 4 runs (5 atoms, 128 k-points): from 6 s (bands at 10 k-points) to 12 s (bands at 76 k-points) on 4 vCPUs (AMD EPYC), summing to 35 s.", "Gaussian-process model of a hybrid's correction to the bands, 3 runs: 1 s each on 4 vCPUs (AMD EPYC), summing to 3 s.", "HSE06+SOC single point with band energies, 2 runs (5 atoms, 5×5×5 k-mesh, light settings): 14 s (bands at 20 k-points) and 17 s (bands at 28 k-points) on 16 vCPUs (AMD EPYC).", "BoltzTraP2, band interpolation and Boltzmann transport (5 atoms, 3 bands, 99 irreducible k-points): 4 s on 4 vCPUs (AMD EPYC).", "BoltzTraP2, band interpolation and search for valleys (5 atoms, 3 bands, 99 irreducible k-points): 3 s on 4 vCPUs (AMD EPYC).", "Together these used 11 vCPU-minutes."]}}